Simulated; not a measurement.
{"step": "Hf–O + H₂ → Hf–H + H–O", "site": "one of the stack's own Hf–O bonds", "place": "0.8 Å into the amorphous HfO₂ from interface 1, amorphous In₃GaZn₂O₈ under amorphous HfO₂", "stack": "amorphous HfO₂ on amorphous In₃GaZn₂O₈", "series": ["the step X–Y + H₂ → X–H + H–Y (X and Y are the bond's own atoms), at the bonds of one interface in a stack of amorphous HfO₂ on amorphous In₃GaZn₂O₈, at interface 1, amorphous In₃GaZn₂O₈ under amorphous HfO₂"], "model": "The clean cell has 260 atoms and is 11.0 × 11.0 Å in the plane. It repeats 14 Å of amorphous In₃GaZn₂O₈ and 12 Å of amorphous HfO₂, with no vacuum. The periodic stack has 14 Å of amorphous In₃GaZn₂O₈ and 12 Å of amorphous HfO₂, with two abrupt interfaces and no hydrogen. Both glasses were melted and quenched together, with walls to keep their cations from mixing, on the learned potential NEP89, and then annealed on the learned potential PET-MAD, while a restraint kept the layers from polarising along the normal. This one was chosen from 8 that r²SCAN relaxed, by their energies, gaps, built-in fields and odd coordinations. It was quenched as InGaZnO₄, and In then replaced half of the Ga, evenly in depth and on the sites with more neighbours. r²SCAN aged it by keeping whichever of 812 local disturbances lowered it, and relaxed its atoms and its period at a fixed area. The glass rearranged on that replacement, with atoms moving by up to 2.3 Å, so a site may have other neighbours than in the InGaZnO₄ stack. The disorder of so small a cell leaves a built-in field of about 0.4 V/nm in the amorphous In₃GaZn₂O₈, in r²SCAN. It is one model of many possible local structures.", "method": "Plane-wave PAW DFT in our DFT code, with waves that fade out about a cutoff of 510 eV and end at 561, the one k-point (¼, ¼, ¼) and 0.01 eV of Gaussian smearing. A model of springs sketched routes for this step, with its possible partners and the sides from which they meet. PET-MAD and another learned potential followed those, and proposed 3 routes. The meta-GGA r²SCAN took a single point at each one's top, and relaxed the ends of the lowest 2, with all atoms free in a fixed lattice. It ran a climbing-image nudged elastic band of five inner images on 1 of them. The screened hybrid HSE06 then relaxed that route's ends and band again. The values in the double range-separated hybrid HISS are single points on HSE06's structures. The values in r²SCAN+rVV10 and the GGA RPBE are single points on r²SCAN's structures. The periodic images of each stage's fitted dipole are removed by this study's own model of layered dielectrics. Every functional's start, top and end were solved with a search for lower electronic states. This is one step at one site of one model, and another mechanism can be lower. The energies have no vibrations, tunnelling or temperature.", "known_errors": "Against 10 measured activation energies of H₂'s reaction with dangling bonds and of the H's loss, with zero-point terms, HSE06 was 0.35 eV off on average (16% of their size). That missed our marks, but beat predicting no change between like cases. The others' mean misses were: HISS 0.36 eV (17%), r²SCAN 0.39 eV (18%). At the Si and Ge of a channel, its barriers counted from H₂ in the gas were on average 0.33 eV too low (21%), and its energies to free an H atom 0.48 eV too high (18%). Some of the measured barriers count from H₂ dissolved in the oxide, which could move that first error by 0.1 eV (6%) either way. Those are all in Si, SiGe, SiC or SiO₂, and no other material's, passivant's or step's energy was checked. In 162 cases drawn at random, a wider search from another seed found a top over 0.1 eV lower in r²SCAN for 11, by up to 1.05 eV (65% of its barrier). In 124 cases, VASP's r²SCAN barrier on the same structures differed by 0.01 eV on average (0.9%).", "notes": ["The two paths differ in whether Zn60–O213 changes, so some of the functionals' spread may come from that."], "conventions": "The reaction energy is the end's less the start's. Each is this route's own local minimum, with the reactants or the products side by side, and their lowest form can lie well under it. Atoms keep their numbers in the clean stack, but for added ones and the site's own H, which follow those, and z runs across the layers. Each near atom is given in one periodic image, so a bond may cross the cell's edge. An IAO charge is an atom's charge in our DFT code's intrinsic atomic orbitals.", "bonds_in_HSE06": {"broken": ["Zn60–O109", "Hf172–O201", "Hf177–H261", "H261–H262"], "formed": ["Zn60–O213", "O109–H262", "Hf147–H261", "Hf172–H261"]}, "barrier_eV": {"HSE06": 0.52, "HISS": 0.59, "r²SCAN": 0.54, "r²SCAN+rVV10": 0.54, "RPBE": 0.61}, "reverse_barrier_eV": {"HSE06": 0.48, "HISS": 0.5, "r²SCAN": 0.44, "r²SCAN+rVV10": 0.44, "RPBE": 0.53}, "reaction_energy_eV": {"HSE06": 0.04, "HISS": 0.08, "r²SCAN": 0.1, "r²SCAN+rVV10": 0.1, "RPBE": 0.08}, "eV over the neutral site alone and H₂ in the gas": {"start": {"HSE06": 1.08, "HISS": 1.04, "r²SCAN": 1.0, "r²SCAN+rVV10": 0.87, "RPBE": 1.44}, "top": {"HSE06": 1.6, "HISS": 1.63, "r²SCAN": 1.54, "r²SCAN+rVV10": 1.41, "RPBE": 2.05}, "end": {"HSE06": 1.12, "HISS": 1.13, "r²SCAN": 1.1, "r²SCAN+rVV10": 0.97, "RPBE": 1.52}}, "agreement_of_the_functionals": {"spread_of_the_barrier": "0.09 eV, or 17% of HSE06's barrier", "all_give_the_reaction_energy_one_sign": true}, "paths": {"HSE06": {"distance_along_it_angstrom": [0.0, 0.8, 1.56, 2.28, 2.93, 3.65, 4.31], "uncorrected_energy_eV": [0.0, 0.09, 0.53, 0.36, 0.31, 0.26, 0.04], "lengths_angstrom": {"Zn60–O109": [2.01, 2.03, 2.12, 2.3, 2.54, 2.62, 2.57], "Zn60–O213": [2.53, 2.53, 2.57, 2.39, 2.25, 2.21, 2.21], "O109–Hf147": [2.33, 2.36, 2.43, 2.45, 2.45, 2.4, 2.49], "O109–H262": [2.46, 1.97, 1.2, 0.99, 0.98, 0.98, 0.98], "Hf147–H261": [2.91, 2.95, 3.05, 3.04, 2.95, 2.35, 1.98], "Hf172–O201": [2.67, 2.63, 2.78, 3.03, 3.04, 3.0, 2.98], "Hf172–H261": [2.69, 2.59, 2.71, 2.15, 2.05, 1.95, 1.93], "Hf177–H261": [2.18, 2.16, 1.95, 2.01, 2.04, 2.6, 3.09], "H261–H262": [0.75, 0.74, 0.99, 1.57, 2.1, 2.26, 2.42]}}, "r²SCAN": {"distance_along_it_angstrom": [0.0, 0.8, 1.6, 2.31, 2.96, 3.68, 4.32], "uncorrected_energy_eV": [0.0, 0.09, 0.55, 0.46, 0.41, 0.33, 0.1], "lengths_angstrom": {"Zn60–O109": [2.01, 2.03, 2.13, 2.31, 2.52, 2.57, 2.54], "O109–H262": [2.45, 1.96, 1.17, 0.99, 0.98, 0.98, 0.98], "Hf147–H261": [2.91, 2.94, 3.06, 3.04, 2.94, 2.34, 1.97], "Hf172–O201": [2.66, 2.63, 2.77, 3.01, 3.04, 3.0, 2.98], "Hf172–H261": [2.67, 2.59, 2.73, 2.18, 2.05, 1.95, 1.93], "Hf177–H261": [2.19, 2.17, 1.93, 1.99, 2.04, 2.62, 3.1], "H261–H262": [0.75, 0.74, 1.04, 1.62, 2.16, 2.3, 2.43]}}}, "hydrogen's_vibrations_in_r²SCAN": {"moving_atoms_with_all_others_held": ["H261", "H262"], "harmonic_modes_per_cm": {"start": [555, 610, 728, 812, 996, 4219], "top": [397, 873, 1074, 1327, 1461, 1778], "end": [700, 854, 1068, 1321, 1550, 3293], "H₂ in the gas": [4437]}, "note": "The top's unstable mode needs atoms that are held here, so it isn't among these, and the top's zero-point term keeps a mode too many.", "zero_point_energy_to_add_eV": {"barrier": {"H": -0.063, "D": -0.044}, "top_over_H₂_in_the_gas": {"H": 0.15, "D": 0.11}, "reverse_barrier": {"H": -0.116, "D": -0.082}, "reaction_energy": {"H": 0.054, "D": 0.038}}}, "rates": {"about": "Estimates as (kT/h) exp(−barrier/kT), with any zero-point term above, and with no entropy or tunnelling. They are for atoms that already lie as at that end, so the supply of a reactant isn't in them. A barrier under 0.15 eV has none, nor has a path with no top between its ends, or an end that is held or that lies over a dip. The isotope ratio is from the harmonic partition functions of the modes above. An error of 0.1 eV is a factor of 18 at 125 °C, and of 6 at 400 °C.", "forward at 125 °C": {"log10_per_second": {"HSE06": 7.1, "HISS": 6.2, "r²SCAN": 6.9, "r²SCAN+rVV10": 6.9, "RPBE": 6.0}, "spread_in_decades": 1.1, "rate_over_that_with_D_for_every_moving_H": 1.9}, "forward at 400 °C": {"log10_per_second": {"HSE06": 9.7, "HISS": 9.2, "r²SCAN": 9.6, "r²SCAN+rVV10": 9.6, "RPBE": 9.1}, "spread_in_decades": 0.6, "rate_over_that_with_D_for_every_moving_H": 1.6}, "reverse at 125 °C": {"log10_per_second": {"HSE06": 8.3, "HISS": 8.1, "r²SCAN": 8.8, "r²SCAN+rVV10": 8.8, "RPBE": 7.7}, "spread_in_decades": 1.1, "rate_over_that_with_D_for_every_moving_H": 2.5}, "reverse at 400 °C": {"log10_per_second": {"HSE06": 10.4, "HISS": 10.3, "r²SCAN": 10.7, "r²SCAN+rVV10": 10.7, "RPBE": 10.0}, "spread_in_decades": 0.7, "rate_over_that_with_D_for_every_moving_H": 1.6}}, "electrons_in_HSE06": {"gap of amorphous In₃GaZn₂O₈, eV": 2.26, "start": {"iao_charges": {"H261": -0.02, "H262": 0.09, "O109": -0.98, "Hf147": 1.53}}, "top": {"iao_charges": {"H261": -0.23, "H262": 0.26, "O109": -0.92, "Hf147": 1.53}, "localised orbitals over the valence edge of amorphous In₃GaZn₂O₈": [{"eV": 0.36, "spin": "both", "filling": 1.0, "largest_shares": {"H261": 0.33, "O109": 0.17, "O232": 0.08, "H262": 0.07}}]}, "end": {"iao_charges": {"H261": -0.25, "H262": 0.36, "O109": -0.85, "Hf147": 1.48}, "localised orbitals over the valence edge of amorphous In₃GaZn₂O₈": [{"eV": 0.37, "spin": "both", "filling": 1.0, "largest_shares": {"H261": 0.32, "O242": 0.18, "O89": 0.15, "O232": 0.05}}]}}, "ends_in_HSE06": {"start": [{"atom": "H261", "bonds_angstrom": {"H262": 0.751, "Hf177": 2.178}, "bond_angles_degrees": [91.8]}, {"atom": "H262", "bonds_angstrom": {"H261": 0.751}}, {"atom": "O109", "bonds_angstrom": {"Hf171": 1.994, "Zn60": 2.012, "Hf147": 2.334}, "bond_angles_degrees": [78.3, 127.2, 148.3]}, {"atom": "Hf147", "bonds_angstrom": {"O91": 2.028, "O89": 2.038, "O242": 2.072, "O63": 2.073, "O259": 2.108, "O109": 2.334}}], "end": [{"atom": "H261", "bonds_angstrom": {"Hf172": 1.929, "Hf147": 1.98}, "bond_angles_degrees": [109.9]}, {"atom": "H262", "bonds_angstrom": {"O109": 0.979}}, {"atom": "O109", "bonds_angstrom": {"H262": 0.979, "Hf171": 2.126, "Hf147": 2.488}, "bond_angles_degrees": [97.0, 107.1, 118.2]}, {"atom": "Hf147", "bonds_angstrom": {"H261": 1.98, "O91": 2.061, "O89": 2.091, "O242": 2.105, "O63": 2.146, "O259": 2.175, "O109": 2.488}}]}, "near_atoms_in_HSE06_angstrom": {"start": {"H262": [-0.3, 0.84, 0.52], "H261": [0.3, 0.46, 0.77], "O109": [0.25, -0.78, -1.25], "O242": [-0.86, 1.77, -1.02], "O255": [-1.79, -1.0, 1.08], "Hf171": [1.14, -1.98, 0.07], "Zn60": [-1.46, 0.01, -1.96], "O214": [1.1, -1.06, 1.91], "Hf177": [-0.72, -0.1, 2.61], "Hf147": [0.95, 1.34, -1.94], "O89": [2.2, 1.68, -0.36], "O252": [-2.01, 1.41, 1.65], "O136": [2.88, -0.98, -0.32], "O232": [0.74, 1.49, 2.68], "O72": [-3.17, -0.23, -1.2], "Hf172": [1.8, 2.62, 1.34], "O190": [-0.44, -3.4, 0.79], "O97": [-0.1, 3.37, 1.0], "O259": [-0.4, 0.81, -3.47], "Hf178": [-2.01, 3.19, -0.17], "O63": [2.39, 0.33, -3.03], "O243": [3.14, 1.18, 2.08], "O182": [2.0, -2.93, -1.96], "Zn55": [3.14, -1.32, -2.27], "O91": [0.99, 3.23, -2.66], "O213": [-3.15, -0.98, -3.56], "O201": [4.4, 2.7, 0.75]}, "top, those over 0.1 Å from the start": {"H262": [0.0, 0.0, 0.0], "H261": [0.01, 0.58, 0.81], "O109": [0.2, -0.64, -1.0], "O242": [-0.81, 1.87, -1.08], "Hf171": [1.24, -2.06, 0.17], "Zn60": [-1.49, 0.15, -1.99], "O214": [1.17, -1.14, 1.95], "Hf177": [-0.68, -0.07, 2.51], "Hf147": [0.99, 1.44, -1.95]}, "end, those over 0.1 Å from the start": {"H262": [-0.69, -0.73, -0.45], "H261": [0.57, 1.22, 0.22], "O109": [0.05, -0.87, -1.08], "O242": [-1.07, 1.82, -1.15], "Hf171": [1.24, -2.07, 0.21], "Zn60": [-1.81, 0.39, -2.33], "Hf147": [0.9, 1.37, -1.72], "O89": [2.55, 1.93, -0.55], "O136": [2.79, -0.86, -0.31], "O232": [0.66, 1.42, 2.64], "Hf172": [1.67, 2.48, 1.18], "O97": [-0.2, 3.41, 0.95], "Hf178": [-2.08, 3.26, -0.19], "O63": [2.27, 0.3, -2.99], "O91": [0.94, 3.25, -2.57], "O213": [-3.11, -0.87, -3.59], "O201": [4.62, 2.68, 0.79]}}, "run_times": ["r²SCAN relaxation in our DFT code (260 atoms): 135 s on 16 vCPUs (AMD EPYC).", "r²SCAN single point with a search for lower states in our DFT code, 4 runs (260 to 262 atoms): 205 to 244 s each on 32 vCPUs (AMD EPYC).", "sketches of the reaction's routes from a model of springs: 5 s on 2 vCPUs (AMD EPYC).", "searches for saddles and their ends with a learned potential, and not DFT (262 atoms): 85 s on one shared H100.", "r²SCAN single point in our DFT code, 3 runs (262 atoms): 85 to 127 s each on 16 vCPUs (AMD EPYC).", "r²SCAN relaxation of a reaction's end in our DFT code, 4 runs (262 atoms): 180 to 248 s each on 16 vCPUs (AMD EPYC).", "search of the reaction's routes with the learned potential PET-MAD (262 atoms): 1,066 s on 16 vCPUs (AMD EPYC).", "r²SCAN elastic band in our DFT code (262 atoms): 1,023 s on 32 vCPUs (AMD EPYC).", "HSE06 relaxation in our DFT code (260 atoms): 35 s on one H200.", "HSE06 single point with a search for lower states in our DFT code (260 atoms): 1,199 s on 32 vCPUs (AMD EPYC).", "HSE06 relaxation of a reaction's end in our DFT code (262 atoms): 23 s on one H200.", "HSE06 relaxation of a reaction's end in our DFT code (262 atoms): 25 s on one H100.", "HSE06 elastic band in our DFT code (262 atoms): 153 s on one H100.", "HSE06 single point with a search for lower states in our DFT code, 2 runs (262 atoms): 64 to 69 s each on one H100.", "HSE06 single point with a search for lower states in our DFT code (262 atoms): 66 s on one H200.", "HISS single point with a search for lower states in our DFT code, 2 runs (262 atoms): 89 to 98 s each on one H100.", "HISS single point with a search for lower states in our DFT code (260 atoms): 1,479 s on 32 vCPUs (AMD EPYC).", "HISS single point with a search for lower states in our DFT code (262 atoms): 84 s on one H200.", "RPBE single point with a search for lower states in our DFT code, 4 runs (260 to 262 atoms): 113 to 133 s each on 32 vCPUs (AMD EPYC).", "r²SCAN+rVV10 single point with a search for lower states in our DFT code, 4 runs (260 to 262 atoms): 151 to 171 s each on 32 vCPUs (AMD EPYC).", "r²SCAN displacements of hydrogen in our DFT code, 3 runs (262 atoms): 624 to 655 s each on 16 vCPUs (AMD EPYC)."]}